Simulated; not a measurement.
{"formula": "La2RhGe", "space_group": "P2_1/m", "property": "relaxed structure and formation energy", "method": {"name": "r²SCAN", "program": "dft", "known_error": "On alloys and other crystals with few anions or none in our tests, it missed measured formation enthalpies by 0.05 eV per atom and volumes by 1.5% on average. Its competing phases and elements may have used any of our builds. Put on one zero, their energies agreed within 0.13 meV per atom in nine of ten, but about one magnetic run in fifty ended in another state."}, "notes": ["A learned potential took the relaxation's first steps, and DFT finished it. No distortion of lower symmetry was looked for, except any that an order of spins or orbitals brings, so the crystal may be unstable against one.", "The hull is built from a list of measured and predicted phases of these elements, in the same method. Most of those were relaxed by a learned potential and then loosely by DFT, which in a few left the potential's cell as it was.", "In our tests the cohesive energies of 22 transition metals missed by 0.4 eV per atom on average, and a compound carries its elements' errors in proportion.", "The states at the Fermi level are averaged over about 0.1 eV.", "A label such as La1 counts that element's sites, in the structure's order.", "The formation energy is relative to double hcp La, fcc Rh and diamond Ge.", "Our list of phases has no other structure of this formula, so none was compared."], "caution": "Some of these results are doubtful; see the notes after them.", "structure": {"cell": {"a": 6.009, "b": 4.593, "c": 8.185, "beta": 110.68}, "sites": [["La", "2e", 0.1864, 0.25, 0.4231], ["La", "2e", 0.7109, 0.25, 0.9412], ["Rh", "2e", 0.2045, 0.25, 0.7726], ["Ge", "2e", 0.6257, 0.25, 0.2938]], "relaxed_in": "r²SCAN", "before_relaxation": {"source": "a calculated one from the Alexandria database", "space_group": "P2_1/m", "cell": {"a": 6.074, "b": 4.313, "c": 8.386, "beta": 109.8}, "sites": [["La", "2e", 0.1875, 0.25, 0.4136], ["La", "2e", 0.718, 0.25, 0.9429], ["Rh", "2e", 0.1447, 0.25, 0.7896], ["Ge", "2e", 0.6359, 0.25, 0.2935]]}}, "values": {"formation_energy_eV_per_atom": -0.845, "energy_above_hull_meV_per_atom": 80, "cohesive_energy_eV_per_atom": 5.14, "band_gap_eV": 0.0, "states_at_fermi_level_per_eV_per_atom": 0.59, "unenhanced_sommerfeld_coefficient_mJ_per_K2_per_mol_of_atoms": 1.39, "density_g_per_cm3": 7.12, "volume_Å3_per_atom": 26.42, "magnetic_order": "none", "dimensions_of_bonding": 3, "is_polar": false, "nearest_neighbours_Å": {"Rh–Ge": 2.65, "La–Rh": 2.82}, "neighbours": {"La1": "3 Rh (1 at 2.82 and 2 at 3.27 Å), 4 Ge (1 at 3.15 and 3 at 3.17 Å) and 5 La (2 at 3.72, 1 at 3.97 and 2 at 3.98 Å)", "La2": "4 Rh (1 at 2.86, 2 at 3.19 and 1 at 3.69 Å), 3 Ge (1 at 3.10 and 2 at 3.21 Å) and 7 La at 3.79 to 3.99 Å", "Rh": "2 Ge at 2.65 Å and 7 La (6 at 2.82 to 3.27 and 1 at 3.69 Å)", "Ge": "2 Rh at 2.65 Å (120° apart) and 7 La at 3.10 to 3.21 Å"}, "lowest_mixture_of_other_formulas": [{"formula": "La3RhGe2", "space_group": "Pnma", "share_of_atoms": 0.75, "formation_energy_eV_per_atom": -0.962, "structure_is_from": "Alexandria"}, {"formula": "LaRh", "space_group": "P6_3/mmc", "share_of_atoms": 0.25, "formation_energy_eV_per_atom": -0.812, "structure_is_from": "Alexandria"}], "energy_above_that_mixture_meV_per_atom": 80}, "notes_on_the_results": {"notes": ["The crystal's relaxation moved far from the starting structure.", "No lower state came from starting with parallel or opposed spins."]}, "run_times": {"relaxation_and_ground_state": ["The learned potential PET-MAD, first guess at the structure, which DFT may not use (8 atoms): 11 s on 4 vCPUs (Intel Xeon).", "r²SCAN single point, 10 runs (8 atoms): from 12 s (50 k-points, spin-polarised) to 51 s (160 k-points, spin-polarised, light settings) on 4 vCPUs (Intel Xeon), summing to 5.0 min.", "r²SCAN single point, 3 runs: from 18 s (8 atoms, 420 k-points) to 27 s (16 atoms, 100 k-points, spin-polarised, light settings) on 16 vCPUs (Intel Xeon), summing to 68 s.", "r²SCAN relaxation, 2 runs (8 atoms, 200 k-points): 9 s (6 steps) and 35 s (13 steps) on 16 vCPUs.", "r²SCAN single point with band energies (8 atoms, 240 k-points, bands at 311 k-points): 25 s on 16 vCPUs (Intel Xeon).", "Together these used 57 vCPU-minutes."]}}